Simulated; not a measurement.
{"series": "Ions by the loss of Ph from SiPhX2, in the gas", "what_changes": "the ligand X", "about": "These values are gathered from the members' own records, and the series may have further members that aren't given here. A pair of members is compared in the methods that have both. The methods disagree on it if two put it in opposite orders, each by more than any stated margin, and it's otherwise too close to tell if one is within that margin. Signs are counted likewise. A percentage is null where the mean size is within the margin. Agreement between methods doesn't show that they're right.", "quantities": [{"quantity": "the threshold at 0 K of dissociative attachment, with the electron on what is lost, in eV", "methods_and_checks": ["A threshold is the least energy that an electron has to bring for the parts at rest, with no barrier or resonance calculated, and a negative one means that the step gives out energy. Single points in PySCF, in a triple-zeta basis with diffuse functions (quadruple zeta for CCSD(T)), on ωB97X-D3(BJ) structures, with a shared spin–orbit shift and, unless the value is vertical, zero-point energy. A member may never have been made. Each ion has the lowest form that any start reached. Other isomers weren't searched for, and may lie lower. Thresholds of attachment aren't checked against measurements."], "members": [{"member": "e⁻ + SiH2Ph → SiH2 + Ph⁻ (X = H)", "ωB97M-V": 2.03, "PBE0-D3(BJ)": 2.49, "r²SCAN-D4": 2.55, "B2GP-PLYP-D3(BJ)": 2.28, "CCSD(T)": 2.13}, {"member": "e⁻ + SiMe2Ph → SiMe2 + Ph⁻ (X = Me)", "ωB97M-V": 1.95, "PBE0-D3(BJ)": 2.4, "r²SCAN-D4": 2.44, "B2GP-PLYP-D3(BJ)": 2.22, "CCSD(T)": 2.08}, {"member": "e⁻ + SiPhF2 → SiF2 + Ph⁻ (X = F)", "ωB97M-V": 0.9, "PBE0-D3(BJ)": 1.4, "r²SCAN-D4": 1.46, "B2GP-PLYP-D3(BJ)": 1.22, "CCSD(T)": 1.06}, {"member": "e⁻ + SiPhCl2 → SiCl2 + Ph⁻ (X = Cl)", "ωB97M-V": 1.21, "PBE0-D3(BJ)": 1.67, "r²SCAN-D4": 1.69, "B2GP-PLYP-D3(BJ)": 1.52, "CCSD(T)": 1.36}, {"member": "e⁻ + SiPh(OMe)2 → Si(OMe)2 + Ph⁻ (X = OMe, methoxo)", "ωB97M-V": 0.87, "PBE0-D3(BJ)": 1.32, "r²SCAN-D4": 1.35, "B2GP-PLYP-D3(BJ)": 1.14}], "agreement": {"margin": 0.05, "all methods": {"on_each_member's_sign": {"agree": 5, "disagree": 0}, "on_each_pair's_order": {"agree": 8, "disagree": 0, "too_close_to_tell": 2}}, "PBE0-D3(BJ) against ωB97M-V": {"on_each_member's_sign": {"agree": 5, "disagree": 0}, "on_each_pair's_order": {"agree": 9, "disagree": 0, "too_close_to_tell": 1}, "mean_difference": 0.464, "mean_absolute_difference_as_percent_of_the_mean_size": 33.3, "mean_absolute_difference_in_changes_between_members_as_percent_of_their_mean_size": 3.3}, "r²SCAN-D4 against ωB97M-V": {"on_each_member's_sign": {"agree": 5, "disagree": 0}, "on_each_pair's_order": {"agree": 9, "disagree": 0, "too_close_to_tell": 1}, "mean_difference": 0.506, "mean_absolute_difference_as_percent_of_the_mean_size": 36.4, "mean_absolute_difference_in_changes_between_members_as_percent_of_their_mean_size": 5.9}, "B2GP-PLYP-D3(BJ) against ωB97M-V": {"on_each_member's_sign": {"agree": 5, "disagree": 0}, "on_each_pair's_order": {"agree": 9, "disagree": 0, "too_close_to_tell": 1}, "mean_difference": 0.284, "mean_absolute_difference_as_percent_of_the_mean_size": 20.4, "mean_absolute_difference_in_changes_between_members_as_percent_of_their_mean_size": 5.3}, "CCSD(T) against ωB97M-V": {"on_each_member's_sign": {"agree": 4, "disagree": 0}, "on_each_pair's_order": {"agree": 5, "disagree": 0, "too_close_to_tell": 1}, "mean_difference": 0.135, "mean_absolute_difference_as_percent_of_the_mean_size": 8.9, "mean_absolute_difference_in_changes_between_members_as_percent_of_their_mean_size": 4.8}}}, {"quantity": "the threshold at 0 K of dissociative ionisation, in eV", "methods_and_checks": ["A threshold is the least energy that an electron has to bring for the parts at rest, with no barrier or resonance calculated, and a negative one means that the step gives out energy. Single points in PySCF, in a triple-zeta basis with diffuse functions (quadruple zeta for CCSD(T)), on ωB97X-D3(BJ) structures, with a shared spin–orbit shift and, unless the value is vertical, zero-point energy. A member may never have been made. Each ion has the lowest form that any start reached. Other isomers weren't searched for, and may lie lower. The check that follows covers only the members that are marked as within it. On 16 measured thresholds of dissociative ionisation (of halomethanes, three hydrides and three carbonyls), ωB97M-V is off by a mean of 0.25 eV (2.1%), which passes the limit of 3% that was set beforehand, as do its trends."], "members": [{"member": "e⁻ + SiH2Ph → SiH2⁺ + Ph + 2 e⁻ (X = H)", "ωB97M-V": 12.2, "PBE0-D3(BJ)": 12.33, "r²SCAN-D4": 12.28, "B2GP-PLYP-D3(BJ)": 12.24, "CCSD(T)": 12.35}, {"member": "e⁻ + SiMe2Ph → SiMe2⁺ + Ph + 2 e⁻ (X = Me)", "ωB97M-V": 10.82, "PBE0-D3(BJ)": 10.88, "r²SCAN-D4": 10.77, "B2GP-PLYP-D3(BJ)": 10.91, "CCSD(T)": 11.04}, {"member": "e⁻ + SiPhF2 → SiF2⁺ + Ph + 2 e⁻ (X = F)", "ωB97M-V": 12.81, "PBE0-D3(BJ)": 12.93, "r²SCAN-D4": 12.76, "B2GP-PLYP-D3(BJ)": 12.92, "CCSD(T)": 12.94}, {"member": "e⁻ + SiPhCl2 → SiCl2⁺ + Ph + 2 e⁻ (X = Cl)", "ωB97M-V": 11.96, "PBE0-D3(BJ)": 12.04, "r²SCAN-D4": 11.88, "B2GP-PLYP-D3(BJ)": 12.08, "CCSD(T)": 12.11}, {"member": "e⁻ + SiPh(OMe)2 → Si(OMe)2⁺ + Ph + 2 e⁻ (X = OMe, methoxo)", "ωB97M-V": 10.59, "PBE0-D3(BJ)": 10.66, "r²SCAN-D4": 10.48, "B2GP-PLYP-D3(BJ)": 10.63}], "agreement": {"margin": 0.05, "all methods": {"on_each_member's_sign": {"agree": 5, "disagree": 0}, "on_each_pair's_order": {"agree": 10, "disagree": 0}}, "PBE0-D3(BJ) against ωB97M-V": {"on_each_member's_sign": {"agree": 5, "disagree": 0}, "on_each_pair's_order": {"agree": 10, "disagree": 0}, "mean_difference": 0.092, "mean_absolute_difference_as_percent_of_the_mean_size": 0.8, "mean_absolute_difference_in_changes_between_members_as_percent_of_their_mean_size": 3.3}, "r²SCAN-D4 against ωB97M-V": {"on_each_member's_sign": {"agree": 5, "disagree": 0}, "on_each_pair's_order": {"agree": 10, "disagree": 0}, "mean_difference": -0.042, "mean_absolute_difference_as_percent_of_the_mean_size": 0.6, "mean_absolute_difference_in_changes_between_members_as_percent_of_their_mean_size": 7.0}, "B2GP-PLYP-D3(BJ) against ωB97M-V": {"on_each_member's_sign": {"agree": 5, "disagree": 0}, "on_each_pair's_order": {"agree": 10, "disagree": 0}, "mean_difference": 0.08, "mean_absolute_difference_as_percent_of_the_mean_size": 0.7, "mean_absolute_difference_in_changes_between_members_as_percent_of_their_mean_size": 4.0}, "CCSD(T) against ωB97M-V": {"on_each_member's_sign": {"agree": 4, "disagree": 0}, "on_each_pair's_order": {"agree": 6, "disagree": 0}, "mean_difference": 0.162, "mean_absolute_difference_as_percent_of_the_mean_size": 1.4, "mean_absolute_difference_in_changes_between_members_as_percent_of_their_mean_size": 4.3}}}, {"quantity": "the threshold at 0 K of dissociative attachment, with the electron on what remains, in eV", "methods_and_checks": ["A threshold is the least energy that an electron has to bring for the parts at rest, with no barrier or resonance calculated, and a negative one means that the step gives out energy. Single points in PySCF, in a triple-zeta basis with diffuse functions (quadruple zeta for CCSD(T)), on ωB97X-D3(BJ) structures, with a shared spin–orbit shift and, unless the value is vertical, zero-point energy. A member may never have been made. Each ion has the lowest form that any start reached. Other isomers weren't searched for, and may lie lower. Thresholds of attachment aren't checked against measurements."], "members": [{"member": "e⁻ + SiH2Ph → SiH2⁻ + Ph (X = H)", "ωB97M-V": 2.18, "PBE0-D3(BJ)": 2.16, "r²SCAN-D4": 2.03, "B2GP-PLYP-D3(BJ)": 2.32, "CCSD(T)": 2.18}, {"member": "e⁻ + SiMe2Ph → SiMe2⁻ + Ph (X = Me)", "ωB97M-V": 2.76, "PBE0-D3(BJ)": 2.77, "r²SCAN-D4": 2.63, "B2GP-PLYP-D3(BJ)": 2.87, "CCSD(T)": 2.75}, {"member": "e⁻ + SiPhF2 → SiF2⁻ + Ph (X = F)", "ωB97M-V": 1.82, "PBE0-D3(BJ)": 1.86, "r²SCAN-D4": 1.82, "B2GP-PLYP-D3(BJ)": 2.01, "CCSD(T)": 1.93}, {"member": "e⁻ + SiPhCl2 → SiCl2⁻ + Ph (X = Cl)", "ωB97M-V": 1.26, "PBE0-D3(BJ)": 1.28, "r²SCAN-D4": 1.2, "B2GP-PLYP-D3(BJ)": 1.41, "CCSD(T)": 1.32}], "agreement": {"margin": 0.05, "all methods": {"on_each_member's_sign": {"agree": 4, "disagree": 0}, "on_each_pair's_order": {"agree": 6, "disagree": 0}}, "PBE0-D3(BJ) against ωB97M-V": {"on_each_member's_sign": {"agree": 4, "disagree": 0}, "on_each_pair's_order": {"agree": 6, "disagree": 0}, "mean_difference": 0.0125, "mean_absolute_difference_as_percent_of_the_mean_size": 1.1, "mean_absolute_difference_in_changes_between_members_as_percent_of_their_mean_size": 3.9}, "r²SCAN-D4 against ωB97M-V": {"on_each_member's_sign": {"agree": 4, "disagree": 0}, "on_each_pair's_order": {"agree": 6, "disagree": 0}, "mean_difference": -0.085, "mean_absolute_difference_as_percent_of_the_mean_size": 4.2, "mean_absolute_difference_in_changes_between_members_as_percent_of_their_mean_size": 10.7}, "B2GP-PLYP-D3(BJ) against ωB97M-V": {"on_each_member's_sign": {"agree": 4, "disagree": 0}, "on_each_pair's_order": {"agree": 6, "disagree": 0}, "mean_difference": 0.147, "mean_absolute_difference_as_percent_of_the_mean_size": 7.4, "mean_absolute_difference_in_changes_between_members_as_percent_of_their_mean_size": 5.1}, "CCSD(T) against ωB97M-V": {"on_each_member's_sign": {"agree": 4, "disagree": 0}, "on_each_pair's_order": {"agree": 6, "disagree": 0}, "mean_difference": 0.04, "mean_absolute_difference_as_percent_of_the_mean_size": 2.2, "mean_absolute_difference_in_changes_between_members_as_percent_of_their_mean_size": 8.6}}}]}